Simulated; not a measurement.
{"material": "amorphous SiO₂/largely crystalline HfO₂ with an oxide layer of 50% Mg and 50% Sr", "family": "dipole layers between amorphous silica and largely crystalline hafnia", "design": {"dopant": "Mg", "codopant": "Sr", "share": 50}, "added_cations_1e14_per_cm2": {"Mg": 3.63, "Sr": 3.63}, "method": "Learned potentials made this structure. NEP89 quenched the two films, and PET-MAD relaxed them, and then, with every mass set to 25 u, melted the middle of the stack at 5000 K, held it at 3200 K for 4.5 ps, cooled it to 1400 K in 9 ps and then to 100 K, and relaxed it. r²SCAN at 500 eV (PAW, Γ point, dipole correction) then relaxed it for up to 12 steps, towards 0.12 eV/Å. Atoms tagged 0 stayed where the potentials put them, and those tagged 2 moved as one body. The undoped stacks' and crystalline oxides' values were calculated beforehand in the DFT code, with the same PAW files. A threshold shift is the vacuum step of a blank, which is the same stack with a layer of HfO₂, less this stack's.", "check_against_measurements": "This method missed its check: for six elements, differences between mean shifts were 0.32 V off, where 0.25 was allowed and predicting no change gives 0.44. That supports a large change's direction, and not its size. The other quantities are unchecked. Measured with Sr alone, in other stacks: the most negative of five caps of unknown dose (Kirsch et al., Applied Physics Letters, 2008), whose shifts were 0.25 to 0.6 V in size (Sivasubramani et al., VLSI Symposium 2007).", "limits": "There is no silicon channel, gate metal or fixed charge, and the layer was put at the interface by hand. The potentials have no explicit long-range electrostatics. PET-MAD's energies favour large dipoles more than r²SCAN's do, so it probably exaggerates differences between layers. The slab's free faces can set its gap. The melt's height is fixed by an assumed volume for each oxide, which the added thickness mostly repeats.", "note": "This is one small glass. Its step scatters from glass to glass by 0.6 to 1.2 V, depending on the layer, so only the mean of many is a prediction. A state's shares are as the DFT code divides it among the atoms, and another division would give other shares.", "zero_of_the_shifts": "The blank only adds HfO₂ to HfO₂, which should shift nothing, yet its vacuum step lies 0.26 ± 0.05 V from that of the stack with no layer, for an unknown cause. So the zero of these shifts is unsure by about that much, and those from the blank were mostly more negative than the measured ones.", "threshold_shift_of_all_cells_V": {"mean": -0.717, "standard_error": 0.08, "cells": 128, "mean_from_the_stack_with_no_layer": -0.452}, "r2SCAN": {"vacuum_step_hafnia_less_silica_eV": -0.338, "slab_gap_eV": 4.139, "highest_filled_state_shares": {"Si": 0.0, "O": 0.96, "Hf": 0.04, "Sr": 0.0, "Mg": 0.0}, "lowest_empty_state_shares": {"Si": 0.12, "O": 0.64, "Hf": 0.12, "Sr": 0.06, "Mg": 0.06}, "threshold_shift_V": -1.745, "largest_force_left_eV_per_angstrom": 0.109, "dopants": {"Mg": {"effective_coordination_number": 4.03, "oxygen_bond_angstrom": 2.002, "share_of_its_oxygens_on_Si": 0.71, "share_of_its_oxygens_on_Hf": 0.5}, "Sr": {"effective_coordination_number": 5.79, "oxygen_bond_angstrom": 2.573, "share_of_its_oxygens_on_Si": 0.55, "share_of_its_oxygens_on_Hf": 0.65}}, "Si_O_Si_bridges": 40, "oxygens_on_one_Si": 16, "O_O_bonds": 0}, "structure_from_the_learned_potentials": {"cell_angstrom": [10.5, 10.5, 29.0], "elements": "Si Si Si O O Si O Si O O O O O Si O Si O Si O O O Si O O Si O O O O O Si Si Si O Si Si O Si O O O O Si O Si O O O O O Si Si O O O Si Si O O O Si O O Si O O O O O O O O Hf O O O Hf O O O O O O O O O O O Hf Hf O O O O Hf O Hf Hf Hf Hf Hf O O O O Hf O Hf O Hf Hf O O O O Hf O O Hf O Hf Hf Hf O O Hf Hf O Hf Hf O O O O Hf O O O O O O O O O Sr Mg O O O O Sr O O Mg Sr O Mg Sr O Mg", "tags": "1000001001111010101000100000111111001100000110100011111111101111011010001222122122122221111112211121212112121222112111222112211122122121112212211111111111111111", "positions_angstrom": [[6.81, 4.075, 14.891], [4.351, 6.326, 9.014], [2.448, 8.462, 8.165], [2.838, 4.144, 6.325], [7.627, 9.33, 5.467], [5.653, 1.527, 7.915], [4.998, 0.865, 9.247], [7.677, 0.293, 6.162], [6.146, 0.677, 6.595], [2.126, 3.349, 13.399], [6.2, 1.69, 11.592], [3.835, 6.437, 10.515], [8.336, 3.794, 15.42], [7.079, 5.138, 6.268], [7.886, 10.026, 11.316], [1.261, 4.443, 6.575], [1.781, 4.035, 10.788], [0.442, 7.311, 6.516], [4.662, 9.324, 10.923], [1.574, 8.473, 6.782], [0.241, 3.421, 5.774], [9.214, 2.897, 6.09], [6.059, 7.433, 12.249], [8.537, 1.519, 5.431], [8.112, 7.9, 6.098], [5.745, 7.101, 8.856], [7.882, 7.853, 7.718], [10.353, 6.924, 7.967], [9.6, 4.13, 10.109], [0.058, 0.184, 11.598], [0.072, 7.569, 9.438], [9.339, 10.211, 10.645], [5.176, 8.77, 12.406], [0.56, 6.251, 10.321], [7.291, 6.694, 8.708], [4.309, 4.074, 7.004], [6.052, 8.325, 15.467], [5.488, 9.716, 16.005], [3.362, 9.729, 8.513], [4.557, 2.524, 7.316], [8.149, 4.062, 5.706], [8.451, 0.153, 7.58], [8.473, 1.536, 8.448], [9.59, 8.726, 9.982], [3.934, 10.345, 9.9], [7.405, 5.312, 7.859], [1.501, 8.36, 9.486], [3.285, 7.091, 8.079], [7.002, 2.208, 8.518], [9.685, 7.836, 5.663], [7.087, 0.524, 12.342], [8.394, 4.934, 10.941], [8.119, 6.352, 10.076], [2.805, 5.715, 12.696], [6.888, 4.199, 10.943], [1.624, 10.325, 11.881], [5.978, 3.257, 11.917], [9.199, 1.073, 9.788], [2.106, 0.545, 13.238], [4.376, 4.826, 8.438], [2.708, 4.161, 12.168], [3.905, 8.376, 13.324], [4.41, 3.867, 11.86], [0.62, 4.628, 9.784], [0.984, 4.418, 8.195], [2.596, 0.37, 10.675], [6.042, 10.004, 13.052], [9.368, 2.627, 7.688], [4.141, 10.25, 15.252], [7.318, 6.586, 5.533], [1.026, 5.926, 5.937], [5.529, 4.662, 6.078], [9.216, 9.86, 19.31], [3.753, 6.348, 21.746], [6.241, 1.101, 23.506], [3.754, 9.847, 21.748], [8.29, 3.143, 19.714], [6.283, 6.348, 21.549], [1.036, 6.344, 21.57], [6.641, 2.984, 18.466], [6.24, 4.599, 23.503], [3.441, 1.094, 23.566], [4.646, 0.986, 19.899], [8.68, 8.095, 23.569], [0.995, 4.594, 23.526], [6.24, 8.104, 23.499], [9.01, 2.841, 21.754], [10.014, 6.066, 15.388], [5.884, 9.873, 19.316], [0.198, 6.244, 19.355], [5.232, 8.026, 19.925], [7.578, 4.911, 19.953], [9.176, 6.486, 17.988], [6.282, 9.855, 21.545], [2.292, 6.345, 23.149], [5.088, 9.595, 17.569], [10.242, 7.877, 16.385], [9.862, 4.642, 16.792], [10.128, 1.092, 22.049], [7.483, 1.914, 16.944], [7.533, 9.846, 23.134], [1.523, 1.709, 18.678], [1.037, 9.846, 21.568], [9.18, 1.22, 15.998], [4.147, 4.224, 19.614], [2.292, 2.843, 23.149], [1.552, 8.035, 15.528], [10.125, 4.592, 22.052], [10.237, 8.133, 19.944], [7.533, 6.345, 23.136], [2.292, 9.845, 23.15], [9.01, 9.843, 21.752], [1.041, 5.724, 17.658], [6.457, 5.616, 14.755], [6.285, 2.844, 21.546], [0.461, 1.319, 17.039], [8.178, 1.068, 13.364], [9.545, 1.196, 19.995], [7.533, 2.842, 23.135], [3.44, 8.095, 23.565], [4.872, 4.597, 22.03], [5.032, 4.21, 17.786], [6.883, 6.719, 19.511], [1.037, 2.839, 21.567], [3.756, 2.846, 21.75], [2.489, 9.462, 14.463], [3.218, 2.365, 19.423], [10.242, 9.7, 17.61], [4.87, 8.099, 22.028], [4.873, 1.097, 22.029], [7.508, 0.472, 18.483], [0.996, 8.096, 23.526], [8.679, 4.592, 23.567], [10.083, 4.475, 19.937], [10.126, 8.095, 22.051], [6.091, 6.034, 17.876], [7.628, 8.597, 19.328], [9.141, 2.99, 17.879], [0.997, 1.096, 23.526], [8.683, 1.091, 23.568], [3.838, 2.57, 17.584], [9.01, 6.344, 21.757], [3.439, 4.596, 23.564], [1.632, 0.459, 15.778], [10.014, 2.728, 13.752], [5.494, 6.625, 16.112], [8.885, 5.111, 12.432], [5.972, 3.179, 15.98], [0.672, 3.291, 16.06], [6.613, 0.4, 15.829], [8.055, 7.035, 13.691], [4.095, 5.237, 16.329], [1.603, 8.764, 12.319], [8.288, 10.384, 14.929], [3.438, 2.129, 15.224], [9.136, 8.695, 15.069], [4.757, 6.025, 12.193], [2.081, 5.562, 15.216], [6.439, 3.409, 13.449], [2.244, 7.179, 11.434]]}, "structure_after_r2SCAN": {"cell_angstrom": [10.5, 10.5, 29.0], "elements": "Si Si Si O O Si O Si O O O O O Si O Si O Si O O O Si O O Si O O O O O Si Si Si O Si Si O Si O O O O Si O Si O O O O O Si Si O O O Si Si O O O Si O O Si O O O O O O O O Hf O O O Hf O O O O O O O O O O O Hf Hf O O O O Hf O Hf Hf Hf Hf Hf O O O O Hf O Hf O Hf Hf O O O O Hf O O Hf O Hf Hf Hf O O Hf Hf O Hf Hf O O O O Hf O O O O O O O O O Sr Mg O O O O Sr O O Mg Sr O Mg Sr O Mg", "tags": "1000001001111010101000100000111111001100000110100011111111101111011010001222122122122221111112211121212112121222112111222112211122122121112212211111111111111111", "positions_angstrom": [[6.564, 4.097, 14.722], [4.351, 6.326, 9.014], [2.448, 8.462, 8.165], [2.838, 4.144, 6.325], [7.627, 9.33, 5.467], [5.653, 1.527, 7.915], [4.971, 0.878, 9.228], [7.677, 0.293, 6.162], [6.146, 0.677, 6.595], [2.012, 3.373, 13.347], [6.14, 1.659, 11.45], [3.9, 6.41, 10.545], [8.091, 4.153, 15.277], [7.079, 5.138, 6.268], [7.809, 9.998, 11.201], [1.261, 4.443, 6.575], [1.775, 4.032, 10.748], [0.442, 7.311, 6.516], [4.598, 9.326, 10.883], [1.574, 8.473, 6.782], [0.241, 3.421, 5.774], [9.214, 2.897, 6.09], [6.082, 7.469, 12.191], [8.537, 1.519, 5.431], [8.112, 7.9, 6.098], [5.745, 7.101, 8.856], [7.882, 7.853, 7.718], [10.353, 6.924, 7.967], [9.579, 4.12, 10.081], [-0.001, 0.197, 11.591], [0.086, 7.558, 9.45], [9.3, 10.201, 10.625], [5.145, 8.756, 12.345], [0.529, 6.238, 10.319], [7.291, 6.694, 8.708], [4.309, 4.074, 7.004], [5.909, 8.257, 15.35], [5.347, 9.656, 15.883], [3.362, 9.729, 8.513], [4.557, 2.524, 7.316], [8.149, 4.062, 5.706], [8.451, 0.153, 7.58], [8.473, 1.536, 8.448], [9.601, 8.727, 9.968], [3.898, 10.374, 9.885], [7.405, 5.312, 7.859], [1.512, 8.354, 9.487], [3.285, 7.091, 8.079], [7.002, 2.208, 8.518], [9.685, 7.836, 5.663], [7.018, 0.507, 12.222], [8.357, 4.912, 10.895], [8.116, 6.346, 10.068], [2.789, 5.7, 12.703], [6.859, 4.173, 10.87], [1.573, 10.387, 11.846], [5.926, 3.218, 11.819], [9.194, 1.081, 9.782], [2.106, 0.593, 13.181], [4.376, 4.826, 8.438], [2.674, 4.167, 12.139], [3.828, 8.277, 13.181], [4.362, 3.806, 11.86], [0.604, 4.638, 9.779], [0.984, 4.418, 8.195], [2.545, 0.405, 10.63], [5.965, 10.027, 12.983], [9.368, 2.627, 7.688], [4.009, 10.194, 15.119], [7.318, 6.586, 5.533], [1.026, 5.926, 5.937], [5.529, 4.662, 6.078], [8.945, 9.866, 19.201], [3.43, 6.359, 21.63], [5.917, 1.113, 23.389], [3.43, 9.859, 21.632], [8.013, 3.193, 19.599], [5.96, 6.36, 21.432], [0.712, 6.355, 21.453], [6.363, 2.944, 18.382], [5.916, 4.611, 23.386], [3.118, 1.106, 23.45], [4.344, 0.976, 19.772], [8.357, 8.107, 23.452], [0.672, 4.606, 23.409], [5.917, 8.116, 23.382], [8.686, 2.852, 21.638], [9.905, 6.13, 15.303], [5.596, 9.873, 19.212], [-0.002, 6.266, 19.272], [4.903, 8.033, 19.794], [7.275, 4.954, 19.808], [9.055, 6.565, 17.803], [5.959, 9.866, 21.428], [1.969, 6.357, 23.033], [4.897, 9.55, 17.433], [10.099, 7.937, 16.292], [9.636, 4.711, 16.722], [9.804, 1.104, 21.932], [7.223, 1.874, 16.875], [7.21, 9.858, 23.017], [1.274, 1.764, 18.529], [0.714, 9.858, 21.452], [8.939, 1.338, 15.874], [3.919, 4.256, 19.521], [1.968, 2.855, 23.032], [1.43, 8.039, 15.47], [9.801, 4.604, 21.935], [9.962, 8.149, 19.824], [7.21, 6.357, 23.019], [1.969, 9.857, 23.033], [8.686, 9.855, 21.636], [0.876, 5.658, 17.633], [5.93, 5.539, 14.341], [5.961, 2.856, 21.43], [0.245, 1.34, 16.892], [8.133, 1.054, 13.214], [9.252, 1.208, 19.862], [7.209, 2.854, 23.019], [3.117, 8.107, 23.449], [4.548, 4.609, 21.913], [4.818, 4.221, 17.712], [6.538, 6.753, 19.401], [0.714, 2.851, 21.45], [3.432, 2.858, 21.634], [2.341, 9.447, 14.384], [2.963, 2.39, 19.3], [9.989, 9.777, 17.497], [4.547, 8.11, 21.911], [4.549, 1.109, 21.912], [7.229, 0.439, 18.364], [0.673, 8.108, 23.41], [8.356, 4.604, 23.45], [9.78, 4.522, 19.817], [9.802, 8.107, 21.935], [5.891, 6.043, 17.696], [7.344, 8.589, 19.259], [8.819, 3.068, 17.742], [0.673, 1.108, 23.41], [8.359, 1.103, 23.451], [3.633, 2.582, 17.484], [8.687, 6.356, 21.64], [3.116, 4.608, 23.448], [1.432, 0.439, 15.664], [9.77, 2.892, 13.666], [5.212, 6.58, 15.934], [8.825, 5.063, 12.399], [5.796, 3.187, 15.845], [0.424, 3.322, 15.958], [6.456, 0.349, 15.711], [7.953, 6.949, 13.718], [3.863, 5.19, 16.238], [1.53, 8.824, 12.314], [8.165, 10.425, 14.806], [3.275, 2.102, 15.107], [9.017, 8.733, 14.947], [4.792, 6.03, 12.442], [1.862, 5.508, 15.13], [6.473, 3.264, 13.332], [2.438, 7.291, 11.545]]}, "run_times": ["melt and quench of 2 cells with the learned potential PET-MAD, 64 runs (160 atoms): 1,977 to 6,755 s each on 4 vCPUs (AMD EPYC, Intel Xeon).", "r²SCAN relaxation, 128 runs (160 atoms): 87 to 1,146 s each on 16 vCPUs (AMD EPYC, Intel Xeon).", "HSE06 single point, 4 runs (160 atoms): 406 to 487 s each on 16 vCPUs (AMD EPYC)."]}